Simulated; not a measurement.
{"formula": "LaPtCu4", "space_group": "F-43m", "property": "optical response and colour of a metal", "method": {"name": "r²SCAN", "program": "dft", "known_error": "In our tests on 21 metals, its reflectance near 633 nm missed the measured one by 4 percentage points in the median, but by 19 to 28 in copper, TiN and AuAl₂, and in an earlier test by 38 in VN."}, "notes": ["The spectrum is that of independent particles, without local fields or spin–orbit coupling. The free electrons' damping isn't calculated, but taken as 0.1 eV. The transitions between bands are smeared by 0.1 eV, and their lifetimes, which would smooth peaks and dips, are left out.", "A reflectance is a flat surface's at normal incidence, and the colour is that of its mirror reflection in daylight. They and ε are means over polarisations. The film is free-standing and has that mean ε, and the sunlight is AM1.5G. The sphere is far smaller than the wavelength, and a value for a range is a mean over photon energy. The dip is the lowest clear local minimum from 390 to 750 nm, and its place is only rough.", "r²SCAN puts the filled d bands of Cu too high, so any transitions from them begin too low, in a true metal by some tenths of an eV. r²SCAN misplaces the f levels of La, so the transitions from or to them are unreliable.", "The lowest plasmon is taken as the first energy at which ε₁ rises through zero with an ε₂ under 2, or under 5 if that zero is sharp. The strongest peak of energy loss can lie far higher. Over 8 eV ε₁ often grazes zero, so the plasmon can be many eV wide, and another zero could have counted. Its energy hasn't been tested against measurement."], "structure": {"cell": {"a": 7.161}, "sites": [["La", "4a", 0, 0, 0], ["Pt", "4c", 0.25, 0.25, 0.25], ["Cu", "16e", 0.6233, 0.6233, 0.6233]], "relaxed_in": "r²SCAN", "starting_structure": "a calculated one from the Alexandria database"}, "values": {"unscreened_plasma_energy_of_free_electrons_eV": 4.15, "lowest_plasmon_eV": 11.21, "interband_onset_eV": null, "reflectance_percent": {"450 nm": 54, "550 nm": 42, "633 nm": 50, "650 nm": 50}, "permittivity_at_633_nm": {"ε1": -0.73, "ε2": 15}, "dip_in_reflectance": {"wavelength_nm": 560, "reflectance_percent": 41}, "interband_ε2": {"0.5 eV": 80, "0.75 eV": 43, "1 eV": 48, "1.25 eV": 32, "1.5 eV": 11, "2 eV": 13, "3 eV": 13, "5 eV": 11}, "plasmonic_quality_−ε1/ε2_at_633_nm": 0.05, "colour_CIELAB": {"L*": 74, "a*": 2, "b*": -8, "C*": 9}, "sunlight_absorbed_by_an_opaque_piece_percent": 41, "daylight_through_a_10_nm_film_percent": 29, "absorption_of_a_small_sphere_in_water_um2_per_um3": {"400 to 700 nm": 16, "700 to 1350 nm": 6.7}, "mean_interband_ε2_from_800_to_2500_nm": 41}, "ground_state": {"method": "r²SCAN", "program": "dft", "energy_above_hull_meV_per_atom": 112, "magnetic_order": "none"}, "notes_on_the_results": {"notes": ["The mean ε₁ first rises through zero at 1.73 eV, but with an ε₂ of 14 that is too damped to count as a plasmon. The lowest zero that is sharp, or has little loss, is the plasmon at 11.21 eV.", "Up to 8 eV, the mean ε₂ of the transitions between bands has local peaks of 79 at 0.5 eV, 21 at 2.5 eV and 12 at 5.2 eV. It is already over 1 at 0.3 eV, the lowest energy that is looked at, so no onset is given. A clear window, in which it stays under 1 just above the plasmon, is looked for only where the plasmon lies under 5 eV.", "Between 0.5 and 5 eV, a small sphere of it in water absorbs with its most prominent peak at 3.40 eV, where its cross-section for each volume is 49 μm² per μm³ and ε is −2.0 + 7.1i. The sphere's plasmon needs ε₁ near −3.5 and a small ε₂."]}, "run_times": {"this_property": ["r²SCAN single point with independent-particle optics (6 atoms, 9×9×9 k-mesh, 100 bands, k·p interpolation between the k-points): 43 s on 4 vCPUs (Intel Xeon)."]}}